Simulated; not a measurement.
{"formula": "GdSbI6", "space_group": "C2", "property": "electric field gradients and quadrupole couplings", "method": {"name": "r²SCAN+rVV10", "program": "dft", "known_error": "In our tests on 74 crystals, none a known magnet or with a U, 83 quadrupole couplings lay typically 10% from the measured ones, but small ones can be far off, and in four salts with nearly degenerate d orbitals Fe's Mössbauer splittings were mostly 1.6 to 3 times too large."}, "notes": ["The gradients are for atoms at rest. Vzz is the tensor's principal value of largest size. A coupling is the size of eQVzz/h, for the isotope's tabulated quadrupole moment Q (Stone, IAEA, INDC(NDS)-0833, 2021). A site's number counts its element's sites in the structure's order.", "Spin–orbit coupling is left out, which can move the gradients at and beside Gd, Sb and I. In our tests it moved some heavy elements' by next to nothing, and Bi's in Bi₂Se₃ by over half.", "The gradient at Gd is less sure than the known error says: in our tests on three metals, Gd's was 0.4 to 1.6 times the measured one.", "The gradients are those of the magnetic state, whose order, uneven filling of the orbitals or slight distortion can give a site a gradient or an asymmetry that the structure's symmetry forbids. Where it makes a site's atoms differ, the largest is given. An NQR line leaves out the hyperfine field of that order, which would split it.", "The remaining notes are on the crystal's structure and ground state.", "The gap of a halide in r²SCAN+rVV10 is typically 25 to 35% too narrow, by our tests.", "With spin–orbit coupling a gap in r²SCAN+rVV10 is usually too narrow, so it needn't be nearer the real one than the gap without.", "r²SCAN+rVV10 can choose the wrong magnetic order, or give one to a crystal that really has none."], "caution": "The crystal's structure or ground state is in some doubt; see the notes after the results.", "structure": {"cell": {"a": 7.519, "b": 13.012, "c": 7.381, "beta": 109.67}, "sites": [["Gd", "2a", 0, 0, 0], ["Sb", "2a", 0, 0.6667, 0], ["I", "4c", 0.2426, 0.8324, 0.2557], ["I", "4c", 0.246, 0.6648, 0.7494], ["I", "4c", 0.2499, 0.0036, 0.7484]], "relaxed_in": "r²SCAN+rVV10", "starting_structure": "a calculated one from the Open Quantum Materials Database"}, "values": {"sites": {"Gd": {"Vzz_1e21_V_per_m2": 0.62, "asymmetry": 0.6, "isotope": "155Gd", "quadrupole_coupling_size_MHz": 19.2, "highest_NQR_line_MHz": 10.1}, "Sb": {"Vzz_1e21_V_per_m2": -1.27, "asymmetry": 0.36, "isotope": "121Sb", "quadrupole_coupling_size_MHz": 16.7, "highest_NQR_line_MHz": 4.89}, "I1": {"Vzz_1e21_V_per_m2": 33.9, "asymmetry": 0.7, "Vzz_axis": "towards a neighbouring Sb", "isotope": "127I", "quadrupole_coupling_size_MHz": 564, "highest_NQR_line_MHz": 157}, "I2": {"Vzz_1e21_V_per_m2": 34.8, "asymmetry": 0.68, "Vzz_axis": "towards a neighbouring Sb", "isotope": "127I", "quadrupole_coupling_size_MHz": 579, "highest_NQR_line_MHz": 162}, "I3": {"Vzz_1e21_V_per_m2": 34.9, "asymmetry": 0.67, "Vzz_axis": "towards a neighbouring Sb", "isotope": "127I", "quadrupole_coupling_size_MHz": 581, "highest_NQR_line_MHz": 162}}}, "ground_state": {"method": "r²SCAN+rVV10", "program": "dft", "energy_above_hull_meV_per_atom": 4, "magnetic_order": "ferromagnetic", "kind_of_order_is_decided_in_this_method": false}, "notes_on_the_results": {"notes": ["By Löwdin's projections, I1's p orbital along the axis of Vzz holds 1.59 electrons, and the two across it 1.83 each on average; I2's p orbital along the axis of Vzz holds 1.58 electrons, and the two across it 1.83 each on average; I3's p orbital along the axis of Vzz holds 1.58 electrons, and the two across it 1.83 each on average. These counts move charge from anions to cations, so they compare only between sites with like neighbours, and to about 0.03 electron. In our tests such counts followed large changes of a gradient, but not always those of about 10%.", "The remaining notes are on the crystal's structure and ground state.", "The magnetic order is undecided, since the lowest states are too close to rank with confidence. The spins lie 7.4 Å or more apart and hardly couple, so they would be paramagnetic at all but the lowest temperatures."]}, "run_times": {"this_property": ["r²SCAN+rVV10 single point with electric field gradients (8 atoms, 180 k-points, spin-polarised): 2.3 min on 16 vCPUs (Intel Xeon).", "r²SCAN+rVV10 single point (8 atoms, 180 k-points, spin-polarised): 1.9 min on 16 vCPUs (Intel Xeon).", "Together these used 67 vCPU-minutes."]}}